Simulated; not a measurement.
{"formula": "NiSO4", "space_group": "Cmcm", "property": "infrared spectrum", "method": {"name": "r²SCAN+U (U = 2.4 eV on Ni), from the harmonic vibrations at Γ and the Born charges, with those charges from Berry phases, and with the electronic permittivity in HSE06", "program": "dft", "known_error": "In our tests of r²SCAN on 200 measured infrared and Raman lines of 41 crystals, half of the frequencies were within 1.6% and nine in ten within 7%, soft ones worst, but no intensity was compared with a measurement; none of those tests was on a magnet."}, "notes": ["In our tests HSE06's electronic permittivity was 5% below the measured one in MnO, and 7 to 25% below PBEsol+U's in four oxides.", "By symmetry, the optical modes are 5Ag + 4B1g + 2B2g + 4B3g, seen in Raman spectra alone; 5B1u + 6B2u + 4B3u, seen in infrared spectra alone; and 3Au, seen in neither.", "The lines are at their harmonic, transverse frequencies. Stability away from Γ wasn't calculated. Intensities are areas, averaged over directions and for a mole of the formula as it's written. A relative one has the largest as 100, and is null where symmetry forbids the line. Brackets give the direction of the field that is absorbed. Only the main shares of the kinetic energy are given. A line with no motion named may still stretch bonds.", "The remaining notes are on the crystal's structure and ground state.", "In our tests on oxides of divalent Mn or Ni, the gap in r²SCAN with a U was mostly too narrow, by up to 1.8 eV.", "r²SCAN+U can choose the wrong magnetic order, or give one to a crystal that really has none."], "values": {"infrared_active_lines": 15, "strongest_line_cm-1": 975, "its_intensity_km_per_mol": 1318, "total_intensity_km_per_mol": 4042, "highest_polar_longitudinal_frequency_cm-1": 1281, "lines": [{"frequency_cm-1": 162, "symmetry": "Au", "relative_intensity": null, "raman_active": false, "kinetic_energy": "Ni 97%"}, {"frequency_cm-1": 165, "symmetry": "B1u (∥ c)", "relative_intensity": 0, "raman_active": false, "kinetic_energy": "Ni 64%, O 36%"}, {"frequency_cm-1": 167, "symmetry": "B3g", "relative_intensity": null, "raman_active": true, "kinetic_energy": "O 71%, S 29%", "motion": "shifts SO₄ groups"}, {"frequency_cm-1": 169, "symmetry": "B3u (∥ a)", "relative_intensity": 3, "raman_active": false, "kinetic_energy": "O 83%, Ni 15%", "motion": "turns SO₄ groups"}, {"frequency_cm-1": 184, "symmetry": "B1g", "relative_intensity": null, "raman_active": true, "kinetic_energy": "O 95%", "motion": "turns SO₄ groups"}, {"frequency_cm-1": 215, "symmetry": "B1u (∥ c)", "relative_intensity": 5, "raman_active": false, "kinetic_energy": "Ni 65%, O 21%"}, {"frequency_cm-1": 216, "symmetry": "Ag", "relative_intensity": null, "raman_active": true, "kinetic_energy": "O 69%, S 31%", "motion": "shifts SO₄ groups"}, {"frequency_cm-1": 228, "symmetry": "Au", "relative_intensity": null, "raman_active": false, "kinetic_energy": "O 97%", "motion": "turns SO₄ groups"}, {"frequency_cm-1": 248, "symmetry": "B3u (∥ a)", "relative_intensity": 16, "raman_active": false, "kinetic_energy": "O 52%, Ni 44%", "motion": "stretches Ni–O"}, {"frequency_cm-1": 248, "symmetry": "B1g", "relative_intensity": null, "raman_active": true, "kinetic_energy": "O 73%, S 27%", "motion": "shifts SO₄ groups"}, {"frequency_cm-1": 254, "symmetry": "B2u (∥ b)", "relative_intensity": 4, "raman_active": false, "kinetic_energy": "Ni 92%"}, {"frequency_cm-1": 302, "symmetry": "B2g", "relative_intensity": null, "raman_active": true, "kinetic_energy": "O 100%", "motion": "turns SO₄ groups"}, {"frequency_cm-1": 317, "symmetry": "B2u (∥ b)", "relative_intensity": 8, "raman_active": false, "kinetic_energy": "Ni 66%, O 25%"}, {"frequency_cm-1": 350, "symmetry": "B3g", "relative_intensity": null, "raman_active": true, "kinetic_energy": "O 89%", "motion": "turns SO₄ groups"}, {"frequency_cm-1": 358, "symmetry": "B1u (∥ c)", "relative_intensity": 6, "raman_active": false, "kinetic_energy": "O 67%, Ni 32%", "motion": "turns SO₄ groups"}, {"frequency_cm-1": 451, "symmetry": "Ag", "relative_intensity": null, "raman_active": true, "kinetic_energy": "O 99%", "motion": "bends SO₄ groups"}, {"frequency_cm-1": 480, "symmetry": "B2u (∥ b)", "relative_intensity": 3, "raman_active": false, "kinetic_energy": "O 94%", "motion": "bends SO₄ groups"}, {"frequency_cm-1": 487, "symmetry": "Au", "relative_intensity": null, "raman_active": false, "kinetic_energy": "O 100%", "motion": "bends SO₄ groups"}, {"frequency_cm-1": 494, "symmetry": "B2g", "relative_intensity": null, "raman_active": true, "kinetic_energy": "O 100%", "motion": "bends SO₄ groups"}, {"frequency_cm-1": 582, "symmetry": "B3u (∥ a)", "relative_intensity": 3, "raman_active": false, "kinetic_energy": "O 69%, S 29%", "motion": "bends SO₄ groups"}, {"frequency_cm-1": 590, "symmetry": "B1g", "relative_intensity": null, "raman_active": true, "kinetic_energy": "O 75%, S 25%", "motion": "bends SO₄ groups"}, {"frequency_cm-1": 600, "symmetry": "B2u (∥ b)", "relative_intensity": 7, "raman_active": false, "kinetic_energy": "O 74%, S 26%", "motion": "bends SO₄ groups"}, {"frequency_cm-1": 603, "symmetry": "Ag", "relative_intensity": null, "raman_active": true, "kinetic_energy": "O 76%, S 24%", "motion": "bends SO₄ groups"}, {"frequency_cm-1": 671, "symmetry": "B1u (∥ c)", "relative_intensity": 12, "raman_active": false, "kinetic_energy": "O 76%, S 23%", "motion": "bends SO₄ groups"}, {"frequency_cm-1": 686, "symmetry": "B3g", "relative_intensity": null, "raman_active": true, "kinetic_energy": "O 84%, S 16%", "motion": "bends SO₄ groups"}, {"frequency_cm-1": 963, "symmetry": "B1g", "relative_intensity": null, "raman_active": true, "kinetic_energy": "O 57%, S 43%", "motion": "stretches S–O antisymmetrically"}, {"frequency_cm-1": 967, "symmetry": "B2u (∥ b)", "relative_intensity": 15, "raman_active": false, "kinetic_energy": "O 89%", "motion": "stretches S–O"}, {"frequency_cm-1": 975, "symmetry": "Ag", "relative_intensity": null, "raman_active": true, "kinetic_energy": "O 89%", "motion": "stretches S–O"}, {"frequency_cm-1": 975, "symmetry": "B3u (∥ a)", "relative_intensity": 100, "raman_active": false, "kinetic_energy": "O 55%, S 45%", "motion": "stretches S–O antisymmetrically"}, {"frequency_cm-1": 1127, "symmetry": "Ag", "relative_intensity": null, "raman_active": true, "kinetic_energy": "O 67%, S 33%", "motion": "stretches S–O antisymmetrically"}, {"frequency_cm-1": 1129, "symmetry": "B2u (∥ b)", "relative_intensity": 66, "raman_active": false, "kinetic_energy": "O 68%, S 32%", "motion": "stretches S–O antisymmetrically"}, {"frequency_cm-1": 1193, "symmetry": "B1u (∥ c)", "relative_intensity": 58, "raman_active": false, "kinetic_energy": "O 59%, S 41%", "motion": "stretches S–O antisymmetrically"}, {"frequency_cm-1": 1264, "symmetry": "B3g", "relative_intensity": null, "raman_active": true, "kinetic_energy": "O 56%, S 44%", "motion": "stretches S–O antisymmetrically"}]}, "structure": {"cell": {"a": 5.17, "b": 7.864, "c": 6.323}, "sites": [["Ni", "4a", 0, 0, 0], ["S", "4c", 0, 0.3516, 0.25], ["O", "8f", 0, 0.2516, 0.0564], ["O", "8g", 0.2352, 0.4649, 0.25]], "relaxed_in": "r²SCAN+U (U = 2.4 eV on Ni)", "starting_structure": "a measured one from the Crystallography Open Database"}, "ground_state": {"method": "r²SCAN+U", "program": "dft", "energy_above_hull_meV_per_atom": 0, "magnetic_order": "antiferromagnetic"}, "notes_on_the_results": {"notes": ["The Born charges, as means over directions and each element's atoms, are 2.34 for Ni, 3.98 for S and −1.58 for O."]}, "run_times": {"this_property": ["r²SCAN+U finite-difference Γ-point phonons with their ground state (24 atoms, 36 k-points, spin-polarised): 9.9 min on 16 vCPUs (AMD EPYC).", "r²SCAN+U single point with Berry-phase polarisation, 3 runs (24 atoms, 60 k-points, spin-polarised): 74 s to 2.9 min each on 4 vCPUs (AMD EPYC), summing to 7.0 min.", "r²SCAN+U single point with Berry-phase polarisation, 11 runs (24 atoms, 60 k-points, spin-polarised): 56 s to 1.7 min each on 16 vCPUs (AMD EPYC), summing to 14 min.", "HSE06 single point (24 atoms, 12 k-points, spin-polarised): 18 s on 16 vCPUs (AMD EPYC).", "HSE06 DFPT permittivity and Born charges with their ground state (24 atoms, 12 k-points, spin-polarised): 10 min on 16 vCPUs (AMD EPYC).", "Together these used 9.7 vCPU-hours."]}}